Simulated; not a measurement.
{"formula": "FeRuIr6", "space_group": "P4/mmm", "property": "magnetic ground state among collinear orders", "method": {"name": "r²SCAN", "program": "dft", "known_error": "On metals of V to Ni other than oxides and halides in our tests, it told rightly whether a magnet has a net moment or is an antiferromagnet in 82 of 96, made strong magnets' net moments 14% too large on average, and gave moments to 13 of 22 that have no magnetic order. Its competing phases and elements may have used any of our builds. Put on one zero, their energies agreed within 0.13 meV per atom in nine of ten, but about one magnetic run in fifty ended in another state."}, "notes": ["The moments are spins alone, and a site's is that within a sphere whose radius is about 0.4 of its atom's shortest bond.", "A label such as Ir3 counts that element's sites, in the structure's order.", "The values with spin–orbit coupling rest on a further run, with no atom moved and the spins started along c. All the others leave it out.", "Plain r²SCAN's moments in the antiferromagnetic metals that we tested were about right where the measured ones are large, but 1 to 2 μB too high where those are about 2 μB or less. Plain r²SCAN also gives moments, small or large, to many metals that have no magnetic order."], "caution": "Some of these results are doubtful; see the notes after them.", "values": {"magnetic_order": "antiferromagnetic", "kind_of_order_is_decided_in_this_method": true, "net_moment_μB_per_formula_unit": 0.0, "site_moments_μB": {"Fe": [3.31, -3.31], "Ru": [0.07, -0.07], "Ir3": [0.07, -0.07, 0.0]}, "with_spin_orbit": {"sizes_of_spin_moments_μB": {"Fe": 3.28}}, "without_it_on_the_same_k_points": {"sizes_of_spin_moments_μB": {"Fe": 3.3}}, "list_of_orders": [{"order": "the ground state's order (spins opposed in half of the Fe–Fe pairs at 3.82 Å and none at 7.63 Å)", "energy_meV_per_magnetic_atom": -114}, {"order": "spins opposed in half of the Fe–Fe pairs at 3.82 Å and all at 7.63 Å", "energy_meV_per_magnetic_atom": -82}, {"order": "spins opposed in all of the Fe–Fe pairs at 3.82 Å and none at 7.63 Å", "energy_meV_per_magnetic_atom": -6.0}, {"order": "parallel spins", "energy_meV_per_magnetic_atom": 0}]}, "structure": {"cell": {"a": 3.814, "c": 7.656}, "sites": [["Fe", "1a", 0, 0, 0], ["Ru", "1b", 0, 0, 0.5], ["Ir", "1c", 0.5, 0.5, 0], ["Ir", "1d", 0.5, 0.5, 0.5], ["Ir", "4i", 0, 0.5, 0.2518]], "relaxed_in": "r²SCAN", "starting_structure": "a calculated one from the Alexandria database"}, "ground_state": {"method": "r²SCAN", "program": "dft", "energy_above_hull_meV_per_atom": 0}, "notes_on_the_results": {"notes": ["By their coarse meshes of k-points, the list's energies can be several meV off.", "Spins are opposed in half of the Fe–Fe pairs at 3.81 Å and in all at 5.39 Å. The spins form alternating (100) layers, 3.8 Å apart.", "This is the lowest state found from seven collinear starts. The list's distances and energies, per Fe, are from rougher runs with fewer k-points, on the structure relaxed from parallel spins. With the two compared states relaxed and with the full k-points, this state lies 120 meV per Fe below parallel spins. The list leaves out further states, from +12.9 up."]}}